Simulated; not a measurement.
{"formula": "CaGa2O4", "space_group": "Ama2", "property": "Seebeck coefficient against doping and temperature", "of": {"carriers": "electrons"}, "method": {"name": "Boltzmann equation at a constant relaxation time, on r²SCAN's bands with spin–orbit coupling", "program": "The DFT code and BoltzTraP2 26.3.1", "known_error": "In our only tests with gaps over 1 eV in r²SCAN, on three oxides and TiCoSb, whose gaps reach 2.2 eV, it fell short of all 14 measured coefficients, typically by a third. Our checks add no k-points between the lines that a note describes, so a value can occasionally be off by several times what they show, above all where many bands cross near an edge, as in a supercell."}, "notes": ["Each mass is that of one parabolic band with as many electrons and the same conductivity or Seebeck coefficient.", "The values without an axis are for grains of all orientations side by side.", "While one sign of carrier conducts, the coefficient depends on how the relaxation time changes with energy, and not on its length. The second set of values has scattering in proportion to the density of states, which in doped crystals missed measurements by more, nearly always falling short, and sometimes had the wrong sign.", "The highest power factor is sought among the dopings of 10¹⁷ to 10²¹ per cm³ that give the coefficient the carriers' own sign, and leave the Fermi level within 0.5 eV of the gap.", "Doping only moves the Fermi level in the static crystal's bands, which is crude at 10²¹ per cm³. Phonon drag and polarons are left out, and whether the crystal can be so doped or so heated isn't calculated.", "The remaining notes are on the crystal's structure and ground state.", "The gap in r²SCAN is typically 20 to 30% too narrow, by our tests."], "structure": {"cell": {"a": 8.401, "b": 8.631, "c": 5.279}, "sites": [["Ca", "4b", 0.25, 0.0184, 0], ["Ga", "8c", 0.0525, 0.1807, 0.4501], ["O", "4a", 0, 0, 0.2836], ["O", "4b", 0.25, 0.2362, 0.323], ["O", "8c", 0.0662, 0.1675, 0.7941]], "relaxed_in": "r²SCAN", "starting_structure": "a calculated one from the Open Quantum Materials Database"}, "values": {"net_doping_per_cm3": [1e+18, 1e+19, 1e+20, 1e+21], "seebeck_coefficient_microvolt_per_K": {"300 K": [-369, -182, -54, null], "600 K": [-460, -266, -101, null], "900 K": [-514, -318, -140, null]}, "seebeck_coefficient_with_scattering_by_density_of_states_microvolt_per_K": {"300 K": [-324, null, -32, null], "600 K": [-412, -219, -66, null], "900 K": [-463, -268, -97, null]}, "seebeck_coefficient_by_axis_microvolt_per_K": {"a": {"300 K": [-369, -182, -53, null], "600 K": [-459, -265, -101, null], "900 K": [-513, -317, -139, null]}, "b": {"300 K": [-370, -182, -54, null], "600 K": [-460, -266, -102, null], "900 K": [-514, -318, -141, null]}, "c": {"300 K": [-369, -182, -54, null], "600 K": [-460, -266, -102, null], "900 K": [-514, -318, -140, null]}}, "conductivity_over_relaxation_time_1e18_per_ohm_m_s": {"300 K": [0.073, 0.72, 6.7, null], "600 K": [0.07, 0.7, 6.6, null], "900 K": [0.068, 0.68, 6.5, null]}, "conductivity_over_relaxation_time_by_axis_1e18_per_ohm_m_s": {"a": {"300 K": [0.068, 0.67, 6.2, null], "600 K": [0.065, 0.65, 6.1, null], "900 K": [0.063, 0.63, 6.0, null]}, "b": {"300 K": [0.071, 0.7, 6.6, null], "600 K": [0.068, 0.68, 6.5, null], "900 K": [0.066, 0.66, 6.3, null]}, "c": {"300 K": [0.08, 0.79, 7.4, null], "600 K": [0.077, 0.77, 7.3, null], "900 K": [0.075, 0.74, 7.1, null]}}, "fermi_level_above_the_conduction_band_bottom_eV": {"300 K": [-0.04, 0.03, 0.2, null], "600 K": [-0.15, -0.02, 0.18, null], "900 K": [-0.27, -0.08, 0.16, null]}, "conductivity_mass_in_electron_masses": {"300 K": [0.39, 0.39, 0.42, null], "600 K": [0.4, 0.4, 0.43, null], "900 K": [0.41, 0.42, 0.44, null]}, "seebeck_mass_in_electron_masses": {"300 K": [0.38, 0.38, 0.39, null], "600 K": [0.38, 0.39, 0.39, null], "900 K": [0.39, 0.39, 0.4, null]}, "highest_power_factor_over_relaxation_time_1e10_W_per_m_K2_s": {"300 K": 2.5, "600 K": 7.1, "900 K": 13}, "doping_at_that_power_factor_per_cm3": {"300 K": 2e+19, "600 K": 6e+19, "900 K": 1e+20}, "seebeck_coefficient_at_that_power_factor_microvolt_per_K": {"300 K": -134, "600 K": -134, "900 K": -135}, "gap_of_these_bands_eV": 3.26}, "ground_state": {"method": "r²SCAN", "program": "dft", "energy_above_hull_meV_per_atom": 53, "magnetic_order": "none"}, "notes_on_the_results": {"notes": ["The bands have a gap of 3.26 eV, against a gap of 3.25 eV without spin–orbit coupling.", "Within 0.3 eV of their bottom, the conduction bands have minima at Γ (one valley).", "The sums count the calculated bands' states within 1.2 eV of the band edges, with BoltzTraP2's limit on the Fermi function's argument (fd._FD_XMAX) set to 60. For the second set, our script finds the mean squared velocity at each energy in bins of 0.005 meV, on up to eight randomly shifted k-meshes.", "BoltzTraP2 interpolated the bands from 330 k-points that symmetry leaves distinct, and misses further points near the edges by about 1 meV. The crystal's lattice planes lie up to 8.4 Å apart, so each k-point near a band edge was put on a line of 12 across the zone, at right angles to those planes. As a check, the sums were repeated with lines of half as many, and with a Fourier series that is smoother from one line to the next, each time with other random shifts. That changes the given tables of Seebeck coefficients and conductivities by 4% or less, with a coefficient's size taken as at least 86 μV/K and at most 500. Any that it changes by over 5%, or doesn't give, is null, as is an axis's coefficient wherever its conductivity is. So is any mass or power factor that rests on one, or itself changes by over 10%, or whose best doping isn't settled.", "A Seebeck coefficient is also null where the Fermi level would lie over 0.5 eV beyond the gap, which wasn't calculated.", "The remaining notes are on the crystal's structure and ground state.", "The crystal lies 53 meV per atom above another structure of this formula, a measured one (COD 2002270) in space group Pna2_1."]}, "run_times": {"this_property": ["r²SCAN+SOC single point with band energies, 3 runs (14 atoms, 48 k-points): from 17 s (bands at 29 k-points) to 52 s (bands at 58 k-points) on 16 vCPUs (Intel Xeon), summing to 95 s.", "r²SCAN+SOC single point with band energies (14 atoms, 48 k-points, bands at 233 k-points): 3.1 min on 16 vCPUs (Intel Xeon).", "BoltzTraP2, band interpolation and Boltzmann transport, 3 runs (14 atoms, 20 bands): from 27 s to 33 s (both of those: 330 irreducible k-points) on 4 vCPUs (AMD EPYC), summing to 87 s.", "BoltzTraP2, band interpolation and search for valleys (14 atoms, 20 bands, 103 irreducible k-points): 3 s on 4 vCPUs (AMD EPYC).", "Together these used 81 vCPU-minutes."]}}